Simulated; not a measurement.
{"formula": "Na2SrAl4Si4O16", "space_group": "Iba2", "property": "electric field gradients and quadrupole couplings", "method": {"name": "r²SCAN", "program": "dft", "known_error": "In our tests on 74 crystals, 83 quadrupole couplings of various elements lay typically 10% from the measured ones, and within 25% four times in five, though small ones can be far off."}, "notes": ["The gradients are for atoms at rest. Vzz is the tensor's principal value of largest size. A coupling is the size of eQVzz/h, for the isotope's tabulated quadrupole moment Q (Stone, IAEA, INDC(NDS)-0833, 2021). A site's number counts its element's sites in the structure's order.", "The remaining notes are on the crystal's structure and ground state.", "The gap in r²SCAN is typically 20 to 30% too narrow, by our tests."], "caution": "Some of these results are doubtful; see the notes after them.", "structure": {"cell": {"a": 8.416, "b": 9.863, "c": 16.753}, "sites": [["Na", "8c", 0.0385, 0.177, 0], ["Sr", "4a", 0, 0, 0.2503], ["Al", "8c", 0.0692, 0.3078, 0.3411], ["Al", "8c", 0.2232, 0.4527, 0.0936], ["Si", "8c", 0.0758, 0.2998, 0.6585], ["Si", "8c", 0.237, 0.4475, 0.9062], ["O", "8c", 0.0028, 0.2799, 0.7464], ["O", "8c", 0.0529, 0.354, 0.0939], ["O", "8c", 0.0779, 0.357, 0.9083], ["O", "8c", 0.1143, 0.1427, 0.3735], ["O", "8c", 0.1197, 0.1458, 0.6305], ["O", "8c", 0.2169, 0.0038, 0.4964], ["O", "8c", 0.2249, 0.405, 0.6567], ["O", "8c", 0.2265, 0.4235, 0.3459]], "relaxed_in": "r²SCAN", "starting_structure": "a measured one from the Crystallography Open Database"}, "values": {"sites": {"Na": {"Vzz_1e21_V_per_m2": 1.11, "asymmetry": 0.65, "isotope": "23Na", "quadrupole_coupling_size_MHz": 2.79, "highest_NQR_line_MHz": 1.49}, "Sr": {"Vzz_1e21_V_per_m2": 4.92, "asymmetry": 0.12, "isotope": "87Sr", "quadrupole_coupling_size_MHz": 36.3, "highest_NQR_line_MHz": 6.04}, "Al1": {"Vzz_1e21_V_per_m2": -0.93, "asymmetry": 0.93, "Vzz_axis": "at 40° to its shortest bond (to O)", "isotope": "27Al", "quadrupole_coupling_size_MHz": 3.3, "highest_NQR_line_MHz": 0.884}, "Al2": {"Vzz_1e21_V_per_m2": 0.94, "asymmetry": 0.63, "Vzz_axis": "towards a neighbouring O", "isotope": "27Al", "quadrupole_coupling_size_MHz": 3.33, "highest_NQR_line_MHz": 0.936}, "Si1": {"Vzz_1e21_V_per_m2": -1.1, "asymmetry": 0.75}, "Si2": {"Vzz_1e21_V_per_m2": 0.76, "asymmetry": 0.78}, "O1": {"Vzz_1e21_V_per_m2": 6.32, "asymmetry": 0.18, "isotope": "17O", "quadrupole_coupling_size_MHz": 3.91, "highest_NQR_line_MHz": 1.17}, "O2": {"Vzz_1e21_V_per_m2": 6.04, "asymmetry": 0.47, "isotope": "17O", "quadrupole_coupling_size_MHz": 3.74, "highest_NQR_line_MHz": 1.08}, "O3": {"Vzz_1e21_V_per_m2": 6.04, "asymmetry": 0.47, "isotope": "17O", "quadrupole_coupling_size_MHz": 3.74, "highest_NQR_line_MHz": 1.08}, "O4": {"Vzz_1e21_V_per_m2": 5.33, "asymmetry": 0.24, "isotope": "17O", "quadrupole_coupling_size_MHz": 3.3, "highest_NQR_line_MHz": 0.979}, "O5": {"Vzz_1e21_V_per_m2": 5.58, "asymmetry": 0.2, "isotope": "17O", "quadrupole_coupling_size_MHz": 3.46, "highest_NQR_line_MHz": 1.03}, "O6": {"Vzz_1e21_V_per_m2": 5.82, "asymmetry": 0.29, "isotope": "17O", "quadrupole_coupling_size_MHz": 3.6, "highest_NQR_line_MHz": 1.06}, "O7": {"Vzz_1e21_V_per_m2": 5.37, "asymmetry": 0.4, "isotope": "17O", "quadrupole_coupling_size_MHz": 3.32, "highest_NQR_line_MHz": 0.967}, "O8": {"Vzz_1e21_V_per_m2": 5.29, "asymmetry": 0.55, "isotope": "17O", "quadrupole_coupling_size_MHz": 3.27, "highest_NQR_line_MHz": 0.933}}}, "ground_state": {"method": "r²SCAN", "program": "dft", "energy_above_hull_meV_per_atom": 0, "magnetic_order": "none"}, "notes_on_the_results": {"notes": ["By Löwdin's projections, Al1's p orbital along the axis of Vzz holds 0.40 electrons, and the two across it 0.38 each on average; Al2's p orbital along the axis of Vzz holds 0.38 electrons, and the two across it 0.40 each on average. These counts move charge from anions to cations, so they compare only between sites with like neighbours, and to about 0.03 electron. In our tests an imbalance of under 0.2 electron followed the gradient poorly.", "Where the asymmetry is near 1, Vzz's sign and axis say little."]}, "run_times": {"this_property": ["r²SCAN single point with electric field gradients (54 atoms, 72 k-points): 29 s on 16 vCPUs (AMD EPYC).", "r²SCAN single point (54 atoms, 72 k-points): 43 s on 16 vCPUs (AMD EPYC).", "Together these used 19 vCPU-minutes."]}}